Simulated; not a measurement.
{"formula": "LaAuZnP2", "space_group": "P3m1", "property": "Raman spectrum", "method": {"name": "harmonic modes at Γ, from force constants, Born charges and Raman tensors by perturbation theory in r²SCAN, with Placzek's formula for a powder's areas at 532 nm and 300 K, off resonance", "program": "The DFT code, with our own scripts for the modes, their symmetries and their areas", "known_error": "In our tests on 40 insulators, half of 110 measured Raman lines were met within 1.4%, and nine in ten within 7%."}, "notes": ["Strongest means of largest area. Widths aren't calculated, and a narrow line may stand taller.", "Only a few kinds of bond are examined in naming a mode's motion, so it may also stretch others.", "Polar modes are given at their transverse frequencies, with only the Raman area that is scattered within about 15 cm⁻¹ of those. Their longitudinal and oblique waves scatter at other frequencies, and are left out of the lines, the total and the shares.", "Stability away from Γ wasn't calculated.", "The values leave out spin–orbit coupling.", "The remaining notes are on the crystal's structure and ground state.", "The ground state's two gaps alone don't show whether spin–orbit coupling has inverted the bands."], "caution": "Some of these results are doubtful; see the notes after them.", "structure": {"cell": {"a": 4.189, "c": 6.857}, "sites": [["La", "1a", 0, 0, 0], ["Au", "1b", "1/3", "2/3", 0.3318], ["Zn", "1c", "2/3", "1/3", 0.6159], ["P", "1b", "1/3", "2/3", 0.7302], ["P", "1c", "2/3", "1/3", 0.2534]], "relaxed_in": "r²SCAN", "starting_structure": "a calculated one, made by putting other elements into a structure from the Materials Project or the Crystallography Open Database and relaxing it with the learned potential PET-OMat"}, "values": {"lines_allowed_by_symmetry": 8, "strongest_line_cm-1": null, "strongest_line_percent_of_area": null, "strongest_line_efficiency_1e-9_per_cm_per_sr": null, "total_efficiency_1e-9_per_cm_per_sr": null, "lines": [{"frequency_cm-1": 54, "symmetry": "E", "area_percent_of_strongest": null, "kinetic_energy_and_motion": "Zn 44%, Au 39%"}, {"frequency_cm-1": 70, "symmetry": "A1", "area_percent_of_strongest": null, "kinetic_energy_and_motion": "Au 54%, Zn 21%, P 15%"}, {"frequency_cm-1": 97, "symmetry": "E", "area_percent_of_strongest": null, "kinetic_energy_and_motion": "La 59%, Zn 27%"}, {"frequency_cm-1": 163, "symmetry": "A1", "area_percent_of_strongest": null, "kinetic_energy_and_motion": "Zn 51%, La 46%"}, {"frequency_cm-1": 180, "symmetry": "A1", "area_percent_of_strongest": null, "kinetic_energy_and_motion": "P 73%; stretches Zn–P and Au–P"}, {"frequency_cm-1": 209, "symmetry": "E", "area_percent_of_strongest": null, "kinetic_energy_and_motion": "P 80%; stretches Zn–P"}, {"frequency_cm-1": 257, "symmetry": "E", "area_percent_of_strongest": null, "kinetic_energy_and_motion": "P 92%; stretches Au–P"}, {"frequency_cm-1": 279, "symmetry": "A1", "area_percent_of_strongest": null, "kinetic_energy_and_motion": "P 98%; stretches Zn–P and Au–P"}], "optical_modes_by_where_symmetry_allows_them": {"Raman and infrared": "4A1 + 4E"}, "mean_electronic_permittivity": null}, "ground_state": {"method": "r²SCAN", "program": "dft", "energy_above_hull_meV_per_atom": 36, "magnetic_order": "none"}, "notes_on_the_results": {"notes": ["In r²SCAN the crystal has almost no gap, so any laser would be in resonance.", "In r²SCAN the gap is only 0.09 eV, under our limit of 0.1 eV, below which the response to a field may not be converged.", "In r²SCAN the least direct gap is only 0.13 eV, under our limit of 0.7 eV, below which a response of third order depends strongly on the gap, and may not be converged. So the lines' areas, the permittivity and any longitudinal frequency are unsettled, and nothing that rests on them counts as a value.", "By the unsettled areas, the line of largest area, at 70 cm⁻¹ and of symmetry A1, has an efficiency of 9138659 × 10⁻⁹ per cm and steradian, and 45% of the area of all the transverse lines. Together, they have 20116287 × 10⁻⁹ per cm and steradian.", "In the vibration at 70 cm⁻¹, with the largest move of an atom taken as 0.1 Å, the first-order changes of length include −0.04 to +0.14 Å for Au–P (2.48 to 2.73 Å long, and changing most at 2.73) and −0.01 to +0.03 Å for La–P (2.98 to 3.04 Å long, and changing most at 2.98).", "For the three strongest lines by the unsettled areas, the sites with at least 15% of the kinetic energy are: Au (54%) and Zn (21%) in the A1 line at 70 cm⁻¹; P2 (50%) and P1 (47%) in the A1 line at 279 cm⁻¹; P1 (42%) and P2 (31%) in the A1 line at 180 cm⁻¹. An element's sites are numbered in the structure's order.", "With a least direct gap of only 0.13 eV in r²SCAN, the Raman strengths are rough, and in our test a gap of 1.2 eV gave ZnO the wrong strongest line. They grow fast as a gap narrows, so any error in the gap shows in them, and a laser of 2.33 eV that is near the real gap, or above it, gives other strengths, by resonance.", "The remaining notes are on the crystal's structure and ground state.", "In r²SCAN, a gap as narrow as this crystal's is often half the real one, or less."]}, "run_times": {"this_property": ["r²SCAN DFPT Γ-point phonons with their ground state (5 atoms, 972 k-points): 2.3 min on 16 vCPUs (AMD EPYC).", "r²SCAN DFPT Γ-point phonons, permittivity and Born charges with their ground state (5 atoms, 450 k-points, 3,267-point k-mesh for the density and further k-points of its own for the field's response): 3.8 min on 16 vCPUs (AMD EPYC).", "r²SCAN DFPT Raman tensors and χ⁽²⁾ with their ground state (5 atoms, 144 k-points, 7,488-point k-mesh for the density and further k-points of its own for the field's response): 27 min on 16 vCPUs (AMD EPYC).", "Together these used 8.8 vCPU-hours."]}}